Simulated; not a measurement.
{"formula": "Ba2YbTaO6", "space_group": "Fm-3m", "property": "magnetic order and moments", "units": {"net spin moment": "μB per formula unit", "spin moment of Yb": "μB"}, "notes": ["An atom's calculated moment is the spin within a sphere whose radius is about 0.4 of its shortest bond. That isn't what is measured: in an ionic crystal it leaves out part of the ion's spin, a tenth in one test. So no difference from a measured moment is worked out.", "The measured volume is a single paper's, mostly at room temperature, and other papers' can differ from it by 1 or 2%.", "A ground state's magnetic order is among collinear orders.", "A ground state's net spin moment is of the spins alone.", "A ground state's spin moment of Yb is of the spin within an atomic sphere.", "A hybrid's magnetic order is among a few collinear orders from r²SCAN's search.", "The starting structure is a measured one from the Crystallography Open Database, with 10 atoms in the primitive cell.", "Each ground state has the lowest of a few collinear magnetic orders, which needn't be the real crystal's.", "A method without structure_from relaxed the crystal itself. Its time sums all of its runs on this crystal, with any search of magnetic orders. A method with structure_from starts from that ground state, whose runs its time leaves out, and so does one with relaxed_again_from, which then relaxes the crystal by its own method. Runs on elements and free atoms, which many crystals share, are mostly left out too. Machines differ, so like runs' times can differ severalfold. K-points are counted before symmetry."], "notes_on_several_methods": [{"methods": ["LDA", "BLYP", "PBE", "PBEsol", "revPBE", "RPBE", "PBE+D3", "revPBE+D3"], "note": "The ground state's runs didn't search the filling of the open d or f shell, so a state of lower energy, perhaps with a gap, may have been missed."}], "calculated": {"the local density approximation": [{"method": "LDA", "program": "dft", "values": {"magnetic order": "ferromagnetic", "net spin moment": 1.0, "spin moment of Yb": 0.82}, "volume_above_measured_percent": -3.7, "vCPU_hours": 4.2, "longest_run": "LDA single point (40 atoms, 64 k-points, spin-polarised, light settings): 7.3 min on 16 vCPUs (Intel Xeon)"}], "GGAs": [{"method": "BLYP", "program": "dft", "qualified_as": {"magnetic order": "undecided"}, "values": {"magnetic order": "ferromagnetic", "net spin moment": 1.0, "spin moment of Yb": 0.84}, "volume_above_measured_percent": 6.2, "vCPU_hours": 4.3, "longest_run": "BLYP single point (20 atoms, 280 k-points, spin-polarised): 5.9 min on 16 vCPUs (AMD EPYC)"}, {"method": "PBE", "program": "dft", "qualified_as": {"magnetic order": "undecided"}, "values": {"magnetic order": "ferromagnetic", "net spin moment": 1.0, "spin moment of Yb": 0.83}, "volume_above_measured_percent": 2.8, "vCPU_hours": 5.3, "longest_run": "PBE single point (20 atoms, 64 k-points, spin-polarised, light settings): 6.0 min on 4 vCPUs (Intel Xeon)"}, {"method": "PBEsol", "program": "dft", "values": {"magnetic order": "ferromagnetic", "net spin moment": 1.0, "spin moment of Yb": 0.83}, "volume_above_measured_percent": -1.0, "vCPU_hours": 50, "longest_run": "PBEsol relaxation (40 atoms, 256 k-points, spin-polarised, 2 steps): 47 min on 32 vCPUs (Intel Xeon)"}, {"method": "revPBE", "program": "dft", "qualified_as": {"net spin moment": "in its own antiferromagnetic order"}, "values": {"magnetic order": "antiferromagnetic", "net spin moment": 0.0, "spin moment of Yb": 0.82}, "volume_above_measured_percent": 5.0, "vCPU_hours": 6.8, "longest_run": "revPBE single point with band energies (20 atoms, 280 k-points, bands at 209 k-points, spin-polarised): 12 min on 16 vCPUs (Intel Xeon)"}, {"method": "RPBE", "program": "dft", "values": {"magnetic order": "ferromagnetic", "net spin moment": 1.0, "spin moment of Yb": 0.83}, "volume_above_measured_percent": 5.8, "vCPU_hours": 11, "longest_run": "RPBE relaxation (20 atoms, 256 k-points, spin-polarised, 7 steps): 11 min on 16 vCPUs (AMD EPYC)"}], "GGAs with dispersion forces": [{"method": "PBE+D3", "program": "dft", "values": {"magnetic order": "ferromagnetic", "net spin moment": 1.0, "spin moment of Yb": 0.84}, "volume_above_measured_percent": 0.9, "vCPU_hours": 9.3, "longest_run": "PBE+D3 relaxation (20 atoms, 147 k-points, spin-polarised, 8 steps): 15 min on 16 vCPUs (Intel Xeon)"}, {"method": "revPBE+D3", "program": "dft", "qualified_as": {"magnetic order": "its energy against the other sort of order wasn't established", "net spin moment": "in its own antiferromagnetic order"}, "values": {"magnetic order": "antiferromagnetic", "net spin moment": 0.0, "spin moment of Yb": 0.84}, "volume_above_measured_percent": 1.3, "vCPU_hours": 30, "longest_run": "revPBE+D3 relaxation (20 atoms, 140 k-points, spin-polarised, 11 steps): 20 min on 32 vCPUs (Intel Xeon)"}], "meta-GGAs": [{"method": "r²SCAN", "program": "dft", "values": {"magnetic order": "ferromagnetic", "net spin moment": 1.0, "spin moment of Yb": 0.94}, "volume_above_measured_percent": 0.3, "vCPU_hours": 2.4, "longest_run": "r²SCAN single point (20 atoms, 147 k-points, spin-polarised): 1.8 min on 16 vCPUs (AMD EPYC)"}, {"method": "r²SCAN+D3", "program": "dft", "qualified_as": {"magnetic order": "undecided"}, "values": {"magnetic order": "ferromagnetic", "net spin moment": 1.0, "spin moment of Yb": 0.94}, "volume_above_measured_percent": -0.5, "vCPU_hours": 5.5, "longest_run": "r²SCAN+D3 single point (20 atoms, 256 k-points, spin-polarised): 4.0 min on 16 vCPUs (Intel Xeon)"}, {"method": "r²SCAN+D4", "program": "dft", "values": {"magnetic order": "ferromagnetic", "net spin moment": 1.0, "spin moment of Yb": 0.94}, "volume_above_measured_percent": -0.2, "vCPU_hours": 4.1, "longest_run": "r²SCAN+D4 single point (20 atoms, 147 k-points, spin-polarised): 2.7 min on 16 vCPUs (Intel Xeon)"}, {"method": "r²SCAN+rVV10", "program": "dft", "qualified_as": {"magnetic order": "undecided"}, "values": {"magnetic order": "ferromagnetic", "net spin moment": 1.0, "spin moment of Yb": 0.94}, "volume_above_measured_percent": -0.6, "vCPU_hours": 3.3, "longest_run": "r²SCAN+rVV10 relaxation (20 atoms, 150 k-points, spin-polarised, 6 steps): 1.7 min on 16 vCPUs (AMD EPYC)"}], "hybrid functionals": [{"method": "B3LYP", "program": "dft", "qualified_as": {"magnetic order": "undecided"}, "values": {"magnetic order": "ferromagnetic", "net spin moment": 1.0, "spin moment of Yb": 0.98}, "volume_above_measured_percent": 3.1, "vCPU_hours": 16, "longest_run": "B3LYP relaxation (20 atoms, 32 k-points, spin-polarised, 7 steps): 22 min on 16 vCPUs (AMD EPYC)"}, {"method": "HSE06", "program": "dft", "qualified_as": {"magnetic order": "undecided"}, "values": {"magnetic order": "ferromagnetic", "net spin moment": 1.0, "spin moment of Yb": 0.98}, "volume_above_measured_percent": 0.2, "vCPU_hours": 18, "longest_run": "HSE06 single point (20 atoms, 32 k-points, spin-polarised): 21 min on 16 vCPUs (Intel Xeon)"}, {"method": "HSE06+D3", "program": "dft", "qualified_as": {"magnetic order": "its energy against the other sort of order wasn't established"}, "values": {"magnetic order": "ferromagnetic", "net spin moment": 1.0, "spin moment of Yb": 0.98}, "volume_above_measured_percent": -2.3, "vCPU_hours": 11, "longest_run": "HSE06+D3 single point (20 atoms, 32 k-points, spin-polarised): 12 min on 16 vCPUs (AMD EPYC)"}, {"method": "HSEsol", "program": "dft", "qualified_as": {"magnetic order": "undecided"}, "values": {"magnetic order": "ferromagnetic", "net spin moment": 1.0, "spin moment of Yb": 0.98}, "volume_above_measured_percent": -2.2, "vCPU_hours": 19, "longest_run": "HSEsol single point (20 atoms, 32 k-points, spin-polarised): 19 min on 16 vCPUs (Intel Xeon)"}, {"method": "PBE0", "program": "dft", "qualified_as": {"magnetic order": "undecided"}, "values": {"magnetic order": "ferromagnetic", "net spin moment": 1.0, "spin moment of Yb": 0.98}, "volume_above_measured_percent": 0.2, "vCPU_hours": 27, "longest_run": "PBE0 relaxation (20 atoms, 32 k-points, spin-polarised, 6 steps): 29 min on 16 vCPUs (AMD EPYC)"}, {"method": "r²SCAN0", "program": "dft", "qualified_as": {"magnetic order": "its energy against the other sort of order wasn't established"}, "values": {"magnetic order": "ferromagnetic", "net spin moment": 1.0, "spin moment of Yb": 0.99}, "volume_above_measured_percent": -0.8, "vCPU_hours": 20, "longest_run": "r²SCAN0 relaxation (20 atoms, 32 k-points, spin-polarised, 6 steps): 42 min on 16 vCPUs (AMD EPYC)"}, {"method": "r²SCANh", "program": "dft", "qualified_as": {"magnetic order": "undecided"}, "values": {"magnetic order": "ferromagnetic", "net spin moment": 1.0, "spin moment of Yb": 0.98}, "volume_above_measured_percent": -0.2, "vCPU_hours": 15, "longest_run": "r²SCANh relaxation (20 atoms, 32 k-points, spin-polarised, 6 steps): 16 min on 16 vCPUs (AMD EPYC)"}]}}